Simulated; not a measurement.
{"formula": "Y4Ni2Ru", "space_group": "C2/m", "property": "orbital make-up of the electronic states", "method": {"name": "r²SCAN, with Löwdin's projections of the states", "program": "our DFT code", "known_error": "In our tests on 61 crystals, our DFT code and VASP agreed within 0.05 eV on a centre and 1 point on a share nine times in ten, but another choice of orbitals often changes a share by 10 to 60% of itself, and typically moves a centre by 0.1 eV, or by 0.3 for an early metal's d and 0.7 for a metal's p."}, "notes": ["Our DFT code projects the states on free atoms' orbitals, made orthogonal by Löwdin's method, and our own script averages over energy, so counts and shares are approximate.", "A shell's centre is the mean energy of the middle 80% of its filled states, over all its element's atoms, and its marks are the means around their 10% and 90% points. Its count includes its share of the bonds, so a formally empty shell has one too.", "Energies are from the Fermi level, and states are counted down to −12 eV, or −17 for Y 4d. A shell may have gaps between its marks, so its centre is a mean and needn't be a level. Weight in a distant band can pull a mark far out, and the centre too.", "Densities of states are of both spins, and are converged to about 5%, except beside narrow peaks and in dips. Those at the Fermi level are averaged over about 0.1 eV, so beside a steep edge they take in its tail.", "The rest of the states lies in shells that aren't named, such as most elements' outer s, or in no orbital, as between the atoms. Most metals' empty p shells aren't projected on, so their neighbours' counts and shares take in part of that weight.", "The d shell of Y is wide enough to take in part of the neighbours' states, so its weight in the filled states and at the Fermi level can be too high."], "values": {"filled_shells": {"Y 4d": {"electrons_per_atom": 2.0, "centre_eV": -1.98, "lower_mark_eV": -3.2, "upper_mark_eV": -0.4}, "Ni 3d": {"electrons_per_atom": 8.9, "centre_eV": -1.89, "lower_mark_eV": -2.6, "upper_mark_eV": -1.2}, "Ru 4d": {"electrons_per_atom": 7.6, "centre_eV": -2.16, "lower_mark_eV": -2.9, "upper_mark_eV": -1.4}}, "states_at_the_fermi_level_per_eV_per_atom": 0.69, "mean_states_per_eV_per_atom_in_ranges_from_the_fermi_level": {"−1.5 to 0 eV": 0.89, "−0.3 to 0 eV": 0.65, "0 to 0.3 eV": 0.78, "0 to 1.5 eV": 0.96}, "shares_at_the_fermi_level_percent": {"Y 4d": 61, "Ni 3d": 14, "Ru 4d": 4, "the rest": 21}, "states_at_the_fermi_level_per_eV_per_atom_of_its_element": {"Y 4d": 0.73, "Ni 3d": 0.33, "Ru 4d": 0.2}}, "structure": {"cell": {"a": 10.739, "b": 4.237, "c": 8.496, "beta": 125.87}, "sites": [["Y", "4i", 0.082, 0, 0.3702], ["Y", "4i", 0.3094, 0, 0.9047], ["Ni", "4i", 0.3659, 0, 0.3623], ["Ru", "2a", 0, 0, 0]], "relaxed_in": "r²SCAN", "starting_structure": "a calculated one from the Alexandria database"}, "ground_state": {"method": "r²SCAN", "program": "our DFT code", "energy_above_hull_meV_per_atom": 91, "magnetic_order": "none"}, "notes_on_the_results": {"notes": ["Within 1.5 eV of the Fermi level the density of states, per eV and atom and averaged over about 0.1 eV, is highest (2.40) at −1.40 eV. Within 1.5 eV of the Fermi level it is lowest (0.47) at −0.45 eV."]}, "run_times": {"this_property": ["Our DFT code, r²SCAN single point with density of states (7 atoms, 9×9×9 k-mesh, 17×17×17 k-mesh for the density of states): 54 s on 16 vCPUs (AMD EPYC)."]}}